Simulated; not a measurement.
{"material": "amorphous Al₇₄B₂₆ oxynitride with 22% N", "family": "silicate glasses and oxynitrides", "design": {"base": "Al", "second": "B", "second_percent": 26, "third": null, "third_percent": 0, "fourth": null, "fourth_percent": 0, "nitrogen": 22}, "nominal_atomic_percent": {"Al": 31.47, "B": 11.06, "N": 12.64, "O": 44.83}, "method": "One cell of this glass, which learned potentials quenched from the melt and DFT then relaxed. One cell's values scatter about the glass's. Springs kept the hot anions from pairing. So fast a quench leaves more disorder than a real glass has, and the composition may really crystallise or unmix. VASP then calculated the cells in r²SCAN+rVV10 at one k-point, without spin. A cell counts as relaxed if no force is over 0.15 eV/Å. A learned potential proposes how the ions follow a strain or a field, and directions in which it slides are pinned. That can leave one cell's modulus a fifth too high. The moduli are Voigt's averages, an upper bound. Neighbours are counted within 1.32 times the cation's usual distance to its three nearest anions, and their means are over the cations. The mean bond length averages each kind of bond's median. The formation energy is from the elements' crystals and molecules, whose runs had their own cutoff and k-meshes, with no correction. The electrons' responses are plain r²SCAN's. The spectrum is of independent electrons on a finer mesh, with the empty bands raised by HSE06's shift. Tauc's line is fitted where α is 30,000 to 200,000 per cm, and no gap is given where it ends well below the cells' lowest transitions. The index is at 633 nm, from ε∞ in a finite field, with that spectrum's dispersion.", "check_against_measurements": {"summary": "Against measurements on dense films and bulk glasses of oxides and oxynitrides, this method's mean error, and its root-mean-square error in a change, were: density 1% low and 5% (45 cases); Young's modulus 18% low and 21% (29 cases); index 1% high and 3% (34 cases); dielectric constant κ 3% low and 37% (76 cases); Tauc gap 13% low and 23% (31 cases, and 1 with no value). Over amorphous materials of all sorts, they were 1% high and 2% for 50 bond lengths, and 1% high and 13% for 53 coordination numbers. No formation energy or thermal conductivity was compared.", "properties": {"density": {"bar": "met", "least_change_taken_as_resolved": "12%"}, "Young's modulus": {"bar": "missed, with an error in a change of 21% (23% among films), against a bar of 11% and 64% for predicting no change", "least_change_taken_as_resolved": "26%"}, "refractive index": {"bar": "missed, with an error in a change of 4.1% among films, against a bar of 3.5% and 19% for predicting no change", "least_change_taken_as_resolved": "7%"}, "dielectric constant κ": {"bar": "missed, with an error in a change of 37% (45% among films), against a bar of 15% and 90% for predicting no change", "least_change_taken_as_resolved": "57%"}, "Tauc gap": {"bar": "missed, with an error in a change of 23%, against a bar of 9% and 39% for predicting no change", "least_change_taken_as_resolved": "26%"}, "mean bond length": {"bar": "missed, with an error in a change of 2.7% among films, against a bar of 2% and 22% for predicting no change", "least_change_taken_as_resolved": "4%"}, "mean coordination number": {"bar": "missed, with an error in a change of 13% (15% among films), against a bar of 10% and 69% for predicting no change", "least_change_taken_as_resolved": "17%"}}}, "caution": "Some of these results are doubtful; see the notes after them.", "atoms_in_the_cell": {"Al": 31, "B": 11, "N": 12, "O": 45}, "density_g_per_cm3": 2.839, "youngs_modulus_gpa": 163.132, "mean_coordination": 4.19, "mean_bond_length_angstrom": 1.757, "formation_energy_ev_per_atom": -2.636, "static_dielectric_constant": 7.276, "refractive_index": 1.704, "tauc_gap_ev": 5.341, "bulk_modulus_gpa": 118.489, "shear_modulus_gpa": 64.198, "electronic_dielectric_constant": 2.854, "hse06_gap_between_levels_at_gamma_ev": 5.286, "failures": [], "structure_from_the_learned_potential": {"cubic_cell_side_angstrom": 10.272, "positions_angstrom": {"Al": [[3.707, 9.256, 6.57], [1.014, 10.208, 2.173], [5.846, 5.881, 9.541], [1.952, 0.138, 4.998], [0.75, 8.102, 7.204], [4.034, 9.754, 1.381], [8.016, 3.573, 0.965], [0.799, 6.007, 4.837], [7.767, 0.611, 2.588], [5.981, 7.512, 5.173], [5.381, 3.928, 6.544], [8.92, 6.005, 2.581], [1.698, 5.577, 8.773], [2.108, 1.955, 0.391], [7.715, 7.858, 0.882], [0.895, 4.908, 1.72], [0.509, 7.48, 0.34], [4.883, 0.985, 8.822], [3.061, 2.961, 8.259], [3.357, 6.605, 0.862], [3.666, 5.875, 4.24], [8.365, 2.895, 6.262], [1.024, 2.804, 5.76], [7.246, 0.179, 0.076], [10.069, 3.162, 8.512], [7.491, 3.5, 3.872], [1.731, 7.654, 3.101], [5.905, 5.618, 2.353], [3.712, 6.308, 7.195], [4.959, 8.439, 9.396], [5.233, 0.22, 4.164]], "B": [[9.467, 1.81, 0.609], [9.391, 8.997, 8.621], [7.118, 3.994, 8.695], [7.69, 5.252, 5.491], [10.047, 5.298, 6.747], [5.68, 2.638, 2.593], [9.876, 1.502, 4.036], [7.368, 1.622, 7.847], [7.124, 10.27, 5.912], [3.753, 1.693, 6.337], [3.236, 3.463, 2.529]], "N": [[1.637, 5.971, 0.289], [8.103, 1.619, 1.045], [0.947, 1.574, 4.453], [7.885, 2.944, 8.14], [6.546, 3.811, 2.293], [4.691, 2.278, 7.262], [6.497, 9.384, 5.134], [6.851, 3.857, 5.516], [3.804, 0.548, 5.436], [6.301, 1.542, 3.315], [7.589, 1.087, 6.552], [0.446, 6.216, 3.078]], "O": [[6.513, 7.561, 9.891], [0.853, 4.542, 5.759], [7.433, 9.438, 1.624], [7.281, 6.647, 2.131], [3.124, 4.703, 8.268], [4.406, 9.651, 8.136], [8.797, 4.768, 6.413], [3.664, 1.956, 9.659], [2.298, 6.872, 4.821], [7.304, 4.614, 9.937], [4.318, 2.645, 2.28], [8.484, 9.378, 9.576], [2.494, 2.303, 6.591], [6.019, 4.629, 8.135], [1.908, 9.313, 6.451], [3.715, 8.276, 0.389], [0.365, 1.168, 0.904], [8.927, 2.488, 4.393], [9.49, 9.147, 7.299], [4.902, 5.672, 0.824], [2.596, 0.538, 1.41], [3.203, 4.298, 3.564], [1.088, 8.555, 1.547], [1.598, 9.347, 3.686], [4.194, 5.13, 5.937], [0.267, 8.225, 9.044], [9.529, 2.989, 10.168], [5.326, 6.396, 3.846], [5.349, 10.148, 0.129], [8.251, 5.182, 4.083], [3.139, 6.744, 2.558], [9.456, 0.468, 3.204], [1.458, 2.732, 9.115], [9.231, 7.0, 0.9], [10.239, 6.67, 6.293], [2.105, 3.405, 1.65], [10.039, 2.444, 6.91], [0.145, 4.94, 8.12], [4.457, 7.736, 6.14], [9.378, 4.418, 1.809], [7.133, 6.458, 5.883], [6.666, 0.974, 8.832], [4.554, 9.484, 2.969], [4.625, 6.829, 8.631], [2.114, 6.963, 7.719]]}}, "structure_relaxed_by_dft": {"cubic_cell_side_angstrom": 10.255, "positions_angstrom": {"Al": [[3.702, 9.242, 6.564], [1.004, 10.195, 2.175], [5.83, 5.871, 9.519], [1.955, 0.15, 4.991], [0.751, 8.095, 7.184], [4.02, 9.733, 1.382], [8.006, 3.572, 0.964], [0.795, 6.008, 4.831], [7.762, 0.597, 2.599], [5.973, 7.497, 5.159], [5.365, 3.923, 6.537], [8.903, 6.002, 2.581], [1.694, 5.561, 8.759], [2.099, 1.949, 0.396], [7.695, 7.839, 0.883], [0.893, 4.906, 1.726], [0.506, 7.48, 0.332], [4.876, 0.98, 8.827], [3.058, 2.946, 8.25], [3.348, 6.593, 0.86], [3.653, 5.869, 4.228], [8.358, 2.882, 6.24], [1.037, 2.807, 5.751], [7.227, 0.18, 0.084], [10.053, 3.151, 8.497], [7.477, 3.485, 3.856], [1.731, 7.653, 3.099], [5.889, 5.604, 2.345], [3.704, 6.304, 7.173], [4.951, 8.424, 9.377], [5.235, 0.198, 4.154]], "B": [[9.443, 1.799, 0.608], [9.363, 8.997, 8.59], [7.113, 3.993, 8.68], [7.665, 5.236, 5.477], [10.022, 5.293, 6.74], [5.67, 2.619, 2.586], [9.881, 1.502, 4.017], [7.358, 1.623, 7.837], [7.144, 10.233, 5.907], [3.759, 1.684, 6.325], [3.22, 3.448, 2.535]], "N": [[1.631, 5.966, 0.292], [8.082, 1.617, 1.056], [0.97, 1.597, 4.422], [7.877, 2.943, 8.124], [6.531, 3.798, 2.28], [4.686, 2.276, 7.255], [6.514, 9.359, 5.11], [6.835, 3.842, 5.502], [3.813, 0.544, 5.419], [6.296, 1.531, 3.321], [7.586, 1.079, 6.545], [0.442, 6.222, 3.074]], "O": [[6.499, 7.549, 9.872], [0.856, 4.542, 5.753], [7.428, 9.415, 1.63], [7.262, 6.633, 2.127], [3.117, 4.69, 8.25], [4.4, 9.637, 8.127], [8.78, 4.752, 6.4], [3.66, 1.954, 9.653], [2.295, 6.871, 4.819], [7.298, 4.621, 9.922], [4.302, 2.631, 2.285], [8.466, 9.386, 9.549], [2.483, 2.272, 6.594], [6.006, 4.62, 8.12], [1.904, 9.313, 6.45], [3.704, 8.262, 0.387], [0.365, 1.159, 0.896], [8.918, 2.481, 4.376], [9.472, 9.154, 7.265], [4.886, 5.651, 0.817], [2.592, 0.54, 1.422], [3.181, 4.286, 3.57], [1.087, 8.547, 1.54], [1.593, 9.336, 3.688], [4.186, 5.124, 5.922], [0.255, 8.207, 9.011], [9.5, 2.978, 10.144], [5.316, 6.379, 3.84], [5.338, 10.13, 0.145], [8.228, 5.174, 4.068], [3.132, 6.73, 2.555], [9.462, 0.45, 3.194], [1.454, 2.718, 9.1], [9.216, 7.004, 0.898], [10.207, 6.672, 6.284], [2.092, 3.399, 1.646], [10.028, 2.436, 6.892], [0.139, 4.93, 8.115], [4.453, 7.728, 6.125], [9.365, 4.42, 1.799], [7.114, 6.446, 5.882], [6.65, 0.994, 8.834], [4.543, 9.443, 2.967], [4.61, 6.819, 8.611], [2.104, 6.946, 7.699]]}}, "notes_on_the_results": {"known_limit": "Over the 6 cells of amorphous Al₇₄B₂₆ oxynitride with 22% N, 5 of the 66 B atoms have only two neighbours. The learned potential's fast quench often leaves such atoms, so boron's coordination here, and the properties that depend on it, needn't be a real glass's."}, "run_times": ["melt and quench on the learned potential PET-MAD-S 1.6 (with VASP's single points, to correct its pressure), 6 runs (99 to 101 atoms): 5,616 to 7,744 s each on 4 vCPUs (AMD EPYC).", "r²SCAN+rVV10 relaxation in VASP, 6 runs (99 to 101 atoms): 137 to 426 s each on 16 vCPUs (AMD EPYC, Intel Xeon).", "r²SCAN response to a field in VASP, 4 runs (99 to 101 atoms): 534 to 1,086 s each on 16 vCPUs (AMD EPYC).", "r²SCAN+rVV10 force constants in VASP, 4 runs (99 to 101 atoms): 361 to 760 s each on 16 vCPUs (AMD EPYC, Intel Xeon).", "r²SCAN+rVV10 elastic constants in VASP, 6 runs (99 to 101 atoms): 496 to 1,030 s each on 16 vCPUs (AMD EPYC, Intel Xeon).", "HSE06 levels in VASP, 4 runs (99 to 101 atoms): 121 to 176 s each on 16 vCPUs (AMD EPYC).", "r²SCAN optical spectrum in VASP, 4 runs (99 to 101 atoms): 288 to 1,043 s each on 16 vCPUs (AMD EPYC, Intel Xeon)."]}